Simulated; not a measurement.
{"formula": "Mg2Pt3Zn", "space_group": "Cmmm", "property": "plasma frequency and Fermi velocity", "method": {"name": "r²SCAN", "program": "The DFT code and BoltzTraP2 26.3.1", "known_error": "In our tests on 28 metals, its plasma frequencies missed the measured ones by 13% in the median and were mostly too high, most of all in the magnets Fe and FeSn, at 1.7 and 2.6 times the measured."}, "notes": ["BoltzTraP2 interpolated the bands from 1320 irreducible k-points. The sums over the Fermi surface are at 300 K, without spin–orbit coupling. The plasma frequency is Drude's, unscreened. All electrons are taken to have one mean free path λ, which isn't calculated. Correlations that make electrons heavier are left out."], "structure": {"cell": {"a": 4.149, "b": 12.446, "c": 6.962}, "sites": [["Mg", "2a", 0, 0, 0], ["Mg", "2d", 0, 0, 0.5], ["Mg", "4i", 0, 0.3334, 0], ["Pt", "4l", 0, 0.5, 0.2553], ["Pt", "8n", 0, 0.1684, 0.2593], ["Zn", "4j", 0, 0.3343, 0.5]], "relaxed_in": "r²SCAN", "starting_structure": "a calculated one from the Alexandria database"}, "values": {"plasma_frequency_eV": 6.71, "rms_fermi_velocity_1e5_m_per_s": 11.1, "resistivity_times_mean_free_path_1e-16_ohm_m2": 12.8, "lowest_plasma_frequency_eV": 6.14, "highest_plasma_frequency_eV": 7.67, "resistivity_times_mean_free_path_along_best_axis_1e-16_ohm_m2": 9.78, "resistivity_times_mean_free_path_along_worst_axis_1e-16_ohm_m2": 15.3}, "ground_state": {"method": "r²SCAN", "program": "dft", "energy_above_hull_meV_per_atom": 2, "magnetic_order": "none"}, "notes_on_the_results": {"notes": ["The plasma frequency is 7.67 eV along c, 6.19 along a and 6.14 along b, with a root mean square of 6.71. On their own k-mesh, these sums have 0.21 states per eV and atom at the Fermi level.", "The resistivity times λ is 9.78 × 10⁻¹⁶ Ω m² along c, 14.8 along a and 15.3 along b, with a harmonic mean of 12.8."]}, "run_times": {"this_property": ["r²SCAN single point with band energies, 8 runs (12 atoms, 240 k-points): from 10 s (bands at 88 k-points) to 28 s (bands at 660 k-points) on 16 vCPUs, summing to 2.6 min.", "BoltzTraP2, band interpolation and Boltzmann transport, 4 runs (12 atoms, 7 bands): from 12 s (192 irreducible k-points) to 18 s (1,320 irreducible k-points) on 4 vCPUs, summing to 57 s.", "Together these used 45 vCPU-minutes."]}}